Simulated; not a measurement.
{"material": "amorphous Y₀.₆Hf₀.₄O₁.₄₆N₀.₁₆ on monolayer WS₂", "family": "amorphous insulators on monolayer channels", "design": {"channel": "WS2", "host": "Y", "guest": "Hf", "share": 0.4, "nitrogen": 0.1}, "what": "one cell of amorphous Y₀.₆Hf₀.₄O₁.₄₆N₀.₁₆", "formula": "Hf15Y22N6O54", "method": "Quenched from the melt with the learned potential PET-MAD, which also gave the vibrations, and relaxed with its cell in r²SCAN (our DFT code). The gap with vibrations is from one snapshot, so its difference from the gap at rest is noisy. A gap is at Γ. It passes over one filled level for every 20 anions, and up to as many empty ones that are spread over fewer than ten atoms. The optical permittivity is from r²SCAN in VASP.", "check_against_measurements": {"summary": "This method failed its check, against 20 barriers for holes by photoemission on MoS₂ and WS₂ of one or more layers. A change of insulator was 1.31 eV off (root mean square), where 0.5 was allowed and predicting no change gives 1.28. The values were 1.0 eV off, and the worst, one each of TiO₂ and ZnO, 2.5 eV. Three changes of channel on silica were 0.95 eV off, against 0.57. Six conduction edges by internal photoemission were from 0.4 eV too low to 1.4 eV too high. These figures are from before hydrogen was tethered to the anions in the melt. The channel's gap, which the barrier for electrons subtracts, is unchecked, as are the density, the permittivity and the bonds.", "properties": {}}, "caveats": ["By our own rule, a cell is partly crystallised if its cations' strongest Bragg peak is over half a perfect crystal's. Glassy ones have 0.15 to 0.4 of it, and some lie between.", "The hybrid's gaps of these glasses can miss those of real films by about 2 eV either way. Silica's is 9.9 eV against a measured 8.9 (Afanas'ev and Stesmans, 2000)."], "quench_ps": 13.8, "partly_crystallised": false, "density_g_cm3": 6.683, "optical_permittivity_zz": 4.187, "gap_ev": {"r2scan": 3.684, "hse06": 4.545, "dielectric_dependent_pbe0": 5.184, "dielectric_dependent_pbe0_with_vibrations": 5.018}, "cations": {"Hf": {"anions_around": 6.0, "median_bond_angstrom": 2.089}, "Y": {"anions_around": 6.273, "median_bond_angstrom": 2.296}}, "largest_force_left_ev_angstrom": 0.05, "structure_from_learned_potential": {"lattice_angstrom": [[11.158, 0.0, 0.0], [0.0, 11.158, 0.0], [0.0, 0.0, 11.158]], "sites_fractional": [["O", 0.8597, 0.8666, 0.1758], ["Hf", 0.4643, 0.6439, 0.9633], ["O", 0.6517, 0.3098, 0.2166], ["O", 0.3734, 0.515, 0.851], ["Y", 0.0664, 0.3557, 0.6127], ["O", 0.4684, 0.2862, 0.7134], ["O", 0.6024, 0.7292, 0.3185], ["Y", 0.052, 0.8306, 0.1864], ["O", 0.7468, 0.4519, 0.9348], ["O", 0.7335, 0.0539, 0.6747], ["O", 0.7918, 0.8041, 0.9279], ["O", 0.9455, 0.2127, 0.6848], ["N", 0.7221, 0.3468, 0.7133], ["O", 0.1444, 0.6652, 0.5502], ["Hf", 0.2529, 0.8358, 0.9707], ["Hf", 0.7429, 0.1885, 0.8018], ["O", 0.7869, 0.5603, 0.1405], ["O", 0.5076, 0.9718, 0.74], ["Y", 0.3056, 0.9271, 0.7116], ["Y", 0.7673, 0.8356, 0.3554], ["N", 0.907, 0.6891, 0.4365], ["O", 0.9224, 0.5062, 0.6603], ["Y", 0.5959, 0.3471, 0.547], ["Y", 0.5378, 0.6809, 0.5001], ["Y", 0.05, 0.1414, 0.8558], ["O", 0.1957, 0.9343, 0.1179], ["O", 0.649, 0.8397, 0.5512], ["O", 0.7907, 0.1226, 0.1205], ["O", 0.5935, 0.7179, 0.075], ["O", 0.3787, 0.7773, 0.599], ["O", 0.1757, 0.7808, 0.794], ["O", 0.453, 0.5289, 0.5848], ["Y", 0.8557, 0.1237, 0.533], ["Hf", 0.3396, 0.4668, 0.4451], ["O", 0.1436, 0.2086, 0.0042], ["Y", 0.039, 0.5307, 0.0495], ["Y", 0.2948, 0.1214, 0.3804], ["O", 0.2503, 0.004, 0.8881], ["O", 0.9709, 0.3777, 0.1439], ["Y", 0.4887, 0.8608, 0.2072], ["Y", 0.2942, 0.6233, 0.7007], ["O", 0.2473, 0.4329, 0.6118], ["N", 0.6693, 0.5123, 0.4461], ["O", 0.1591, 0.1392, 0.2432], ["O", 0.3461, 0.7125, 0.0978], ["Y", 0.4721, 0.3144, 0.1356], ["Y", 0.4929, 0.0736, 0.91], ["O", 0.1103, 0.8033, 0.3689], ["N", 0.6575, 0.1704, 0.468], ["O", 0.157, 0.232, 0.4884], ["Y", 0.6988, 0.8749, 0.7535], ["Hf", 0.2611, 0.1029, 0.0914], ["Y", 0.6241, 0.5468, 0.2434], ["O", 0.2296, 0.4714, 0.0674], ["N", 0.1908, 0.4587, 0.3404], ["Y", 0.2462, 0.3562, 0.9076], ["O", 0.4292, 0.4614, 0.2645], ["Hf", 0.8149, 0.9692, 0.031], ["Y", 0.5666, 0.4155, 0.8401], ["O", 0.0586, 0.4151, 0.8586], ["Hf", 0.322, 0.2488, 0.6254], ["O", 0.1628, 0.9153, 0.5682], ["Hf", 0.2847, 0.5689, 0.2091], ["Hf", 0.8798, 0.4284, 0.8143], ["O", 0.3781, 0.9292, 0.3677], ["Y", 0.7998, 0.3219, 0.079], ["Hf", 0.7093, 0.153, 0.2933], ["O", 0.3906, 0.1589, 0.2164], ["Hf", 0.7395, 0.6361, 0.9838], ["Hf", 0.0791, 0.6005, 0.3918], ["Hf", 0.0043, 0.8275, 0.5387], ["O", 0.6895, 0.0156, 0.9058], ["O", 0.9002, 0.8291, 0.6851], ["O", 0.5261, 0.483, 0.0405], ["O", 0.9638, 0.9771, 0.9364], ["Hf", 0.8381, 0.538, 0.5041], ["O", 0.6167, 0.239, 0.9247], ["O", 0.389, 0.7719, 0.862], ["Y", 0.0518, 0.2923, 0.3016], ["O", 0.8758, 0.1966, 0.3485], ["N", 0.3444, 0.6551, 0.3753], ["O", 0.6413, 0.9802, 0.284], ["O", 0.9733, 0.4413, 0.4364], ["Hf", 0.274, 0.8061, 0.4494], ["O", 0.4052, 0.2971, 0.4627], ["O", 0.6103, 0.6294, 0.8487], ["O", 0.3777, 0.2248, 0.9849], ["O", 0.9111, 0.5987, 0.9035], ["Y", 0.9847, 0.7793, 0.8528], ["O", 0.901, 0.9481, 0.4578], ["O", 0.0963, 0.7435, 0.0128], ["Y", 0.5557, 0.0177, 0.547], ["O", 0.3614, 0.0797, 0.5759], ["O", 0.8777, 0.2484, 0.905], ["O", 0.1005, 0.6349, 0.2125], ["O", 0.4198, 0.9656, 0.0539], ["O", 0.1942, 0.2343, 0.7488]]}, "structure_after_r2scan": {"lattice_angstrom": [[11.297, 0.065, -0.093], [0.065, 10.854, -0.118], [-0.093, -0.118, 11.313]], "sites_fractional": [["O", 0.8649, 0.8642, 0.1744], ["Hf", 0.4697, 0.6496, 0.9664], ["O", 0.6512, 0.3144, 0.2167], ["O", 0.3793, 0.5147, 0.8529], ["Y", 0.0715, 0.3653, 0.6106], ["O", 0.4694, 0.2848, 0.7096], ["O", 0.6019, 0.7331, 0.3177], ["Y", 0.0565, 0.8322, 0.1835], ["O", 0.7481, 0.4488, 0.9279], ["O", 0.7335, 0.0506, 0.6804], ["O", 0.7978, 0.7996, 0.9277], ["O", 0.9532, 0.2301, 0.6852], ["N", 0.7196, 0.3369, 0.7136], ["O", 0.1504, 0.6557, 0.5411], ["Hf", 0.251, 0.8323, 0.9677], ["Hf", 0.7334, 0.1817, 0.8123], ["O", 0.7797, 0.5518, 0.141], ["O", 0.5039, 0.9762, 0.7453], ["Y", 0.2991, 0.9359, 0.712], ["Y", 0.7688, 0.8372, 0.3469], ["N", 0.9039, 0.6915, 0.4354], ["O", 0.9157, 0.511, 0.6635], ["Y", 0.5903, 0.3532, 0.5479], ["Y", 0.5342, 0.6854, 0.4946], ["Y", 0.0515, 0.1448, 0.8553], ["O", 0.1959, 0.9337, 0.1147], ["O", 0.6438, 0.8375, 0.5605], ["O", 0.7935, 0.126, 0.1228], ["O", 0.5977, 0.7278, 0.0736], ["O", 0.3744, 0.7851, 0.597], ["O", 0.1751, 0.7753, 0.7942], ["O", 0.4544, 0.5331, 0.5838], ["Y", 0.8457, 0.1385, 0.5418], ["Hf", 0.3322, 0.4712, 0.4468], ["O", 0.1455, 0.2142, 0.0021], ["Y", 0.0474, 0.5213, 0.0463], ["Y", 0.3032, 0.1299, 0.3742], ["O", 0.2425, 0.0028, 0.8912], ["O", 0.9702, 0.3766, 0.1456], ["Y", 0.4875, 0.8655, 0.2082], ["Y", 0.3026, 0.628, 0.7041], ["O", 0.253, 0.4344, 0.6181], ["N", 0.6705, 0.5145, 0.4479], ["O", 0.1647, 0.1434, 0.2401], ["O", 0.3491, 0.7094, 0.0965], ["Y", 0.4737, 0.3151, 0.129], ["Y", 0.4939, 0.0656, 0.917], ["O", 0.1032, 0.8064, 0.3699], ["N", 0.6556, 0.1706, 0.4675], ["O", 0.1636, 0.2351, 0.4891], ["Y", 0.701, 0.8649, 0.7551], ["Hf", 0.2607, 0.1041, 0.0881], ["Y", 0.623, 0.5428, 0.2457], ["O", 0.2369, 0.4662, 0.0659], ["N", 0.1879, 0.4555, 0.3399], ["Y", 0.2528, 0.3541, 0.901], ["O", 0.4274, 0.4598, 0.2637], ["Hf", 0.819, 0.9682, 0.032], ["Y", 0.5669, 0.4175, 0.8379], ["O", 0.0621, 0.4054, 0.8519], ["Hf", 0.3216, 0.2472, 0.6236], ["O", 0.1547, 0.9148, 0.575], ["Hf", 0.286, 0.5693, 0.2093], ["Hf", 0.8809, 0.418, 0.8087], ["O", 0.3688, 0.9295, 0.3609], ["Y", 0.7972, 0.3286, 0.0803], ["Hf", 0.7108, 0.1571, 0.2953], ["O", 0.3945, 0.1581, 0.21], ["Hf", 0.7413, 0.6328, 0.9859], ["Hf", 0.074, 0.6012, 0.3869], ["Hf", 0.9964, 0.8324, 0.5395], ["O", 0.6889, 0.0098, 0.9092], ["O", 0.8995, 0.8227, 0.6865], ["O", 0.5332, 0.4859, 0.0401], ["O", 0.964, 0.9772, 0.9387], ["Hf", 0.838, 0.5408, 0.5058], ["O", 0.6117, 0.2401, 0.9314], ["O", 0.3881, 0.7719, 0.8599], ["Y", 0.0478, 0.2892, 0.3031], ["O", 0.8744, 0.1967, 0.3554], ["N", 0.3446, 0.6586, 0.3737], ["O", 0.6446, 0.9823, 0.2715], ["O", 0.9724, 0.4408, 0.4398], ["Hf", 0.2682, 0.8113, 0.4498], ["O", 0.4044, 0.2995, 0.4627], ["O", 0.6129, 0.6339, 0.8503], ["O", 0.377, 0.2209, 0.9821], ["O", 0.9137, 0.5894, 0.9102], ["Y", 0.9856, 0.7712, 0.8528], ["O", 0.8895, 0.954, 0.4664], ["O", 0.0985, 0.7374, 0.0108], ["Y", 0.5567, 0.021, 0.562], ["O", 0.3619, 0.0743, 0.5695], ["O", 0.8742, 0.2414, 0.9042], ["O", 0.1042, 0.6336, 0.2103], ["O", 0.4133, 0.9593, 0.0509], ["O", 0.2044, 0.2193, 0.7478]]}, "run_times": ["r²SCAN and HSE06 on the channel in our DFT code, 2 runs (3 to 12 atoms): 22 to 28 s each on 16 vCPUs (AMD EPYC, Intel Xeon).", "melt, quench and vibrations of the glass with PET-MAD, 6 runs (97 atoms): 1,439 to 2,413 s each on 4 vCPUs (AMD EPYC).", "r²SCAN relaxation of the glass in our DFT code, 6 runs (97 atoms): 101 to 722 s each on 16 vCPUs (AMD EPYC, Intel Xeon).", "levels of the glass in our DFT code, once with HSE06 and twice with dielectric-dependent PBE0, 6 runs (97 atoms): 387 to 1,169 s each on 16 vCPUs (AMD EPYC, Intel Xeon).", "melt and quench of the film with PET-MAD, 16 runs (122 atoms): 1,320 to 3,031 s each on 4 vCPUs (AMD EPYC).", "relaxation of the sheet on the film with PET-MAD and D3, 16 runs (158 atoms): 363 to 605 s each on 4 vCPUs (AMD EPYC).", "r²SCAN+rVV10 relaxation of the stack in our DFT code, 15 runs (158 atoms): 81 to 156 s each on 16 vCPUs (AMD EPYC, Intel Xeon).", "r²SCAN+rVV10 relaxation of the stack in our DFT code, with no result as it stopped with an error, 2 runs: 309 to 461 s each on 16 vCPUs (AMD EPYC)."]}